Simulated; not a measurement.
{"series": "Reductive elimination of H–SiH3 from MH3(SiH3), in the gas", "what_changes": "the central atom, M", "about": "These values are gathered from the members' own records, and the series may have further members that aren't given here. A pair of members is compared in the methods that have both. The methods disagree on it if two put it in opposite orders, each by more than any stated margin, and it's otherwise too close to tell if one is within that margin. Signs are counted likewise. A percentage is null where the mean size is within the margin. Agreement between methods doesn't show that they're right.", "quantities": [{"quantity": "the reaction's enthalpy at 298 K, in kJ/mol", "methods_and_checks": ["Single points, in Gaussian bases, on PBE0-D3(BJ) structures, with shared vibrational and spin–orbit terms. CCSD(T) is in a triple-zeta basis, with MP2's correction to quadruple zeta. A member may never have been made. The check that follows covers only the members that are marked as within it. On 16 measured enthalpies of reductive elimination (of H2, CH4, SiH4 or a halogen, mostly from groups 13 and 14), ωB97M-V is off by a mean of 11 kJ/mol (3.7%), and passes the marks that were set beforehand."], "members": [{"member": "SiH3(SiH3)", "note": "It's within the check.", "ωB97M-V": 217.2, "PBE0-D3(BJ)": 246.4, "r²SCAN-D4": 248.5, "ωB97M(2)": 221.3, "CCSD(T)": 221.7}, {"member": "GeH3(SiH3)", "ωB97M-V": 154.7, "PBE0-D3(BJ)": 178.3, "r²SCAN-D4": 181.9, "ωB97M(2)": 164.9, "CCSD(T)": 161.7}, {"member": "SnH3(SiH3)", "ωB97M-V": 97.4, "PBE0-D3(BJ)": 111.8, "r²SCAN-D4": 109.9, "ωB97M(2)": 100.0, "CCSD(T)": 93.3}], "agreement": {"margin": 4.0, "all methods": {"on_each_member's_sign": {"agree": 3, "disagree": 0}, "on_each_pair's_order": {"agree": 3, "disagree": 0}}, "PBE0-D3(BJ) against ωB97M-V": {"on_each_member's_sign": {"agree": 3, "disagree": 0}, "on_each_pair's_order": {"agree": 3, "disagree": 0}, "mean_difference": 22.4, "mean_absolute_difference_as_percent_of_the_mean_size": 14.3, "mean_absolute_difference_in_changes_between_members_as_percent_of_their_mean_size": 12.4}, "r²SCAN-D4 against ωB97M-V": {"on_each_member's_sign": {"agree": 3, "disagree": 0}, "on_each_pair's_order": {"agree": 3, "disagree": 0}, "mean_difference": 23.7, "mean_absolute_difference_as_percent_of_the_mean_size": 15.1, "mean_absolute_difference_in_changes_between_members_as_percent_of_their_mean_size": 15.7}, "ωB97M(2) against ωB97M-V": {"on_each_member's_sign": {"agree": 3, "disagree": 0}, "on_each_pair's_order": {"agree": 3, "disagree": 0}, "mean_difference": 5.63, "mean_absolute_difference_as_percent_of_the_mean_size": 3.6, "mean_absolute_difference_in_changes_between_members_as_percent_of_their_mean_size": 6.3}, "CCSD(T) against ωB97M-V": {"on_each_member's_sign": {"agree": 3, "disagree": 0}, "on_each_pair's_order": {"agree": 3, "disagree": 0}, "mean_difference": 2.47, "mean_absolute_difference_as_percent_of_the_mean_size": 3.3, "mean_absolute_difference_in_changes_between_members_as_percent_of_their_mean_size": 9.3}}}, {"quantity": "the saddle point's enthalpy over the separate reactants at 298 K, in kJ/mol", "methods_and_checks": ["Single points, in Gaussian bases, on PBE0-D3(BJ) structures, with shared vibrational and spin–orbit terms. CCSD(T) is in a triple-zeta basis, with MP2's correction to quadruple zeta. A member may never have been made. The check that follows covers only the members that are marked as within it. A check on 9 measured activation energies (of β-hydride elimination from alkyls of B, Al and Ga, and of the decay of SiH4, Si2H6 and GeH4) missed its marks, as only 5 gave a saddle in PBE0. With ωB97M-V added for such saddles, 9 of the same cases give one, and ωB97M-V is off by a mean of 10 kJ/mol (6.3%), and most on Si2H6, whose saddle lies under its products. Its changes between like molecules are 83% off, and too few are clear for a verdict."], "members": [{"member": "SiH3(SiH3)", "note": "It's within the check. PBE0-D3(BJ) gave no saddle here that could be followed down to both sides, so for this barrier the structures and vibrations of the saddle and the reactants are ωB97M-V's. In enthalpy the saddle lies below the separate products, so parting those takes more than this barrier.", "ωB97M-V": 174.4, "PBE0-D3(BJ)": 172.1, "r²SCAN-D4": 170.3, "ωB97M(2)": 181.2, "CCSD(T)": 181.6}, {"member": "GeH3(SiH3)", "note": "It's within the check. In enthalpy the saddle lies below the separate products, so parting those takes more than this barrier.", "ωB97M-V": 149.5, "PBE0-D3(BJ)": 145.5, "r²SCAN-D4": 141.0, "ωB97M(2)": 156.6, "CCSD(T)": 151.3}, {"member": "SnH3(SiH3)", "ωB97M-V": 143.0, "PBE0-D3(BJ)": 135.2, "r²SCAN-D4": 128.3, "ωB97M(2)": 146.0, "CCSD(T)": 138.4}], "agreement": {"margin": 4.0, "all methods": {"on_each_member's_sign": {"agree": 3, "disagree": 0}, "on_each_pair's_order": {"agree": 3, "disagree": 0}}, "PBE0-D3(BJ) against ωB97M-V": {"on_each_member's_sign": {"agree": 3, "disagree": 0}, "on_each_pair's_order": {"agree": 3, "disagree": 0}, "mean_difference": -4.7, "mean_absolute_difference_as_percent_of_the_mean_size": 3.0, "mean_absolute_difference_in_changes_between_members_as_percent_of_their_mean_size": 17.5}, "r²SCAN-D4 against ωB97M-V": {"on_each_member's_sign": {"agree": 3, "disagree": 0}, "on_each_pair's_order": {"agree": 3, "disagree": 0}, "mean_difference": -9.1, "mean_absolute_difference_as_percent_of_the_mean_size": 5.8, "mean_absolute_difference_in_changes_between_members_as_percent_of_their_mean_size": 33.8}, "ωB97M(2) against ωB97M-V": {"on_each_member's_sign": {"agree": 3, "disagree": 0}, "on_each_pair's_order": {"agree": 3, "disagree": 0}, "mean_difference": 5.63, "mean_absolute_difference_as_percent_of_the_mean_size": 3.6, "mean_absolute_difference_in_changes_between_members_as_percent_of_their_mean_size": 13.1}, "CCSD(T) against ωB97M-V": {"on_each_member's_sign": {"agree": 3, "disagree": 0}, "on_each_pair's_order": {"agree": 3, "disagree": 0}, "mean_difference": 1.47, "mean_absolute_difference_as_percent_of_the_mean_size": 2.9, "mean_absolute_difference_in_changes_between_members_as_percent_of_their_mean_size": 37.6}}}]}